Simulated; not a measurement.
{"formula": "BaSnF4", "space_group": "P4/nmm", "property": "Seebeck coefficient against doping and temperature", "of": {"carriers": "holes"}, "method": {"name": "Boltzmann equation at a constant relaxation time, on r²SCAN's bands with spin–orbit coupling and without rVV10", "program": "The DFT code and BoltzTraP2 26.3.1", "known_error": "In our only tests with gaps over 1 eV in r²SCAN, on three oxides and TiCoSb, whose gaps reach 2.2 eV, it fell short of all 14 measured coefficients, typically by a third. Our checks add no k-points between the lines that a note describes, so a value can occasionally be off by several times what they show, above all where many bands cross near an edge, as in a supercell."}, "notes": ["Each mass is that of one parabolic band with as many holes and the same conductivity or Seebeck coefficient.", "While one sign of carrier conducts, the coefficient depends on how the relaxation time changes with energy, and not on its length. The second set of values has scattering in proportion to the density of states, which in doped crystals missed measurements by more, nearly always falling short, and sometimes had the wrong sign.", "Doping only moves the Fermi level in the static crystal's bands, which is crude at 10²¹ per cm³. Phonon drag and polarons are left out, and whether the crystal can be so doped or so heated isn't calculated.", "The remaining notes are on the crystal's structure and ground state.", "The gap of a halide in r²SCAN+rVV10 is typically 25 to 35% too narrow, by our tests."], "caution": "Some of these results are doubtful; see the notes after them.", "values": {"net_doping_per_cm3": [1e+18, 1e+19, 1e+20, 1e+21], "seebeck_coefficient_microvolt_per_K": {"300 K": [736, 538, 340, 147], "600 K": [795, 597, 398, 200], "900 K": [820, 622, 424, 224]}, "seebeck_coefficient_with_scattering_by_density_of_states_microvolt_per_K": {"300 K": [719, 521, 322, 129], "600 K": [801, 603, 405, 215], "900 K": [850, 652, 454, 259]}, "seebeck_coefficient_by_axis_microvolt_per_K": {"a": {"300 K": [736, 538, 340, 147], "600 K": [795, 596, 398, 200], "900 K": [820, 622, 423, 224]}, "c": {"300 K": [null, null, null, null], "600 K": [null, null, null, null], "900 K": [null, null, null, null]}}, "conductivity_over_relaxation_time_1e18_per_ohm_m_s": {"300 K": [0.011, 0.11, 1.1, 10], "600 K": [0.0095, 0.095, 0.95, 9.1], "900 K": [0.0085, 0.085, 0.85, 8.2]}, "conductivity_over_relaxation_time_by_axis_1e18_per_ohm_m_s": {"a": {"300 K": [0.017, 0.17, 1.7, 16], "600 K": [0.014, 0.14, 1.4, 14], "900 K": [0.013, 0.13, 1.3, 12]}, "c": {"300 K": [null, null, null, null], "600 K": [null, null, null, null], "900 K": [null, null, null, null]}}, "fermi_level_below_the_valence_band_top_eV": {"300 K": [-0.17, -0.11, -0.05, 0.03], "600 K": [-0.38, -0.26, -0.14, -0.01], "900 K": [-0.6, -0.43, -0.25, -0.05]}, "conductivity_mass_in_electron_masses": {"300 K": [2.5, 2.5, 2.6, 2.7], "600 K": [3.0, 3.0, 3.0, 3.1], "900 K": [3.3, 3.3, 3.3, 3.4]}, "seebeck_mass_in_electron_masses": {"300 K": [6.6, 6.6, 6.5, 6.0], "600 K": [5.2, 5.2, 5.1, 4.8], "900 K": [4.2, 4.2, 4.2, 3.9]}, "highest_power_factor_over_relaxation_time_1e10_W_per_m_K2_s": {"300 K": 23, "600 K": 37, "900 K": 41}, "doping_at_that_power_factor_per_cm3": {"300 K": 8e+20, "600 K": 1e+21, "900 K": 1e+21}, "seebeck_coefficient_at_that_power_factor_microvolt_per_K": {"300 K": 169, "600 K": 200, "900 K": 224}, "gap_of_these_bands_eV": 3.81}, "structure": {"origin_choice": 2, "cell": {"a": 4.307, "c": 10.822}, "sites": [["Ba", "2c", 0.25, 0.25, 0.1367], ["Sn", "2c", 0.25, 0.25, 0.6199], ["F", "2a", 0.75, 0.25, 0], ["F", "2c", 0.25, 0.25, 0.8116], ["F", "4f", 0.75, 0.25, 0.3186]], "relaxed_in": "r²SCAN+rVV10", "starting_structure": "a calculated one from the Materials Project"}, "ground_state": {"method": "r²SCAN+rVV10", "program": "dft", "energy_above_hull_meV_per_atom": 0, "magnetic_order": "none"}, "notes_on_the_results": {"notes": ["The bands have a gap of 3.81 eV, against a gap of 3.83 eV without spin–orbit coupling.", "Within 0.3 eV of their top, the valence bands have maxima at a point near k = (0.26, 0.26, 0.06) (4 valleys) and at M (one valley, 0.14 eV lower). Here k is in the reciprocal axes of the conventional cell. Valleys with a barrier of under 15 meV between them count as one. Where two bands cross, the interpolation can make the crossing look like a valley.", "The sums count the calculated bands' states within 1.2 eV of the band edges, with BoltzTraP2's limit on the Fermi function's argument (fd._FD_XMAX) set to 60. For the second set, our script finds the mean squared velocity at each energy in bins of 0.005 meV, on up to eight randomly shifted k-meshes.", "BoltzTraP2 interpolated the bands from 666 k-points that symmetry leaves distinct, and misses further points near the edges by about 1 meV. The crystal's lattice planes lie up to 10.8 Å apart, so each k-point near a band edge was put on a line of 16 across the zone, at right angles to those planes. As a check, the sums were repeated with lines of half as many, and with a Fourier series that is smoother from one line to the next, each time with other random shifts. That changes the given tables of Seebeck coefficients and conductivities by 2% or less, with a coefficient's size taken as at least 86 μV/K and at most 500. Any that it changes by over 5%, or doesn't give, is null, as is an axis's coefficient wherever its conductivity is. So is any mass or power factor that rests on one, or itself changes by over 10%, or whose best doping isn't settled.", "The values without an axis are for grains of all orientations side by side. It can conduct under 5% as well along c as it does at best, so the coefficient there is of little use.", "The highest power factor is sought among the dopings of 10¹⁷ to 10²¹ per cm³ that give the coefficient the carriers' own sign, and leave the Fermi level within 0.5 eV of the gap. At 600 and 900 K it is still rising at one of those limits."]}, "run_times": {"this_property": ["r²SCAN single point, 2 runs (12 atoms): 11 s (64 k-points) and 20 s (196 k-points) on 4 vCPUs (AMD EPYC).", "r²SCAN single point with band energies, 4 runs (12 atoms, 64 k-points): from 8 s (bands at 4 k-points) to 13 s (bands at 42 k-points) on 4 vCPUs (AMD EPYC), summing to 41 s.", "r²SCAN+SOC single point with band energies, 5 runs (12 atoms, 64 k-points): from 13 s (bands at 30 k-points) to 2.5 min (bands at 236 k-points) on 16 vCPUs, summing to 5.1 min.", "BoltzTraP2, band interpolation and Boltzmann transport, 3 runs (12 atoms, 4 bands): from 8 s (362 irreducible k-points) to 11 s (666 irreducible k-points) on 4 vCPUs (AMD EPYC), summing to 28 s.", "BoltzTraP2, band interpolation and search for valleys (12 atoms, 4 bands, 200 irreducible k-points): 3 s on 4 vCPUs (AMD EPYC).", "Together these used 88 vCPU-minutes."]}}